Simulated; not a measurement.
{"formula": "MgAgAl3", "space_group": "P2_1/m", "property": "relaxed structure and formation energy", "method": {"name": "r²SCAN", "program": "dft", "known_error": "On alloys and other crystals with few anions or none in our tests, it missed measured formation enthalpies by 0.05 eV per atom and volumes by 1.5% on average. Its competing phases and elements may have used any of our builds. Put on one zero, their energies agreed within 0.13 meV per atom in nine of ten, but about one magnetic run in fifty ended in another state."}, "notes": ["A learned potential took the relaxation's first steps, and DFT finished it. No distortion of lower symmetry was looked for, except any that an order of spins or orbitals brings, so the crystal may be unstable against one.", "The hull is built from a list of measured and predicted phases of these elements, in the same method. Most of those were relaxed by a learned potential and then loosely by DFT, which in a few left the potential's cell as it was.", "In our tests the cohesive energies of 22 transition metals missed by 0.4 eV per atom on average, and a compound carries its elements' errors in proportion.", "The states at the Fermi level are averaged over about 0.1 eV.", "A label such as Al1 counts that element's sites, in the structure's order.", "The formation energy is relative to hcp Mg, fcc Ag and fcc Al."], "structure": {"cell": {"a": 5.118, "b": 5.361, "c": 6.989, "beta": 110.48}, "sites": [["Mg", "2e", 0.2151, 0.25, 0.1525], ["Ag", "2e", 0.6231, 0.25, 0.9608], ["Al", "2e", 0.6727, 0.25, 0.5999], ["Al", "4f", 0.1967, 0.0031, 0.6879]], "relaxed_in": "r²SCAN", "before_relaxation": {"source": "a calculated one from the Alexandria database", "space_group": "P2_1/m", "cell": {"a": 5.158, "b": 5.366, "c": 7.059, "beta": 109.89}, "sites": [["Mg", "2e", 0.216, 0.25, 0.1519], ["Ag", "2e", 0.6246, 0.25, 0.9587], ["Al", "2e", 0.6587, 0.25, 0.5919], ["Al", "4f", 0.1915, 0.0032, 0.6886]]}}, "values": {"formation_energy_eV_per_atom": -0.014, "energy_above_hull_meV_per_atom": 78, "cohesive_energy_eV_per_atom": 3.09, "band_gap_eV": 0.0, "states_at_fermi_level_per_eV_per_atom": 0.28, "unenhanced_sommerfeld_coefficient_mJ_per_K2_per_mol_of_atoms": 0.66, "density_g_per_cm3": 3.94, "volume_Å3_per_atom": 17.96, "magnetic_order": "none", "dimensions_of_bonding": 3, "is_polar": false, "nearest_neighbours_Å": {"Ag–Al": 2.62, "Al–Al": 2.65, "Mg–Ag": 2.85}, "neighbours": {"Mg": "4 Ag (2 at 2.85 and 2 at 2.99 Å) and 9 Al at 3.03 to 3.48 Å", "Ag": "5 Al (1 at 2.62, 2 at 2.67 and 2 at 2.69 Å), 4 Mg (2 at 2.85 and 2 at 2.99 Å) and 2 Ag at 3.09 Å", "Al1": "1 Ag at 2.62 Å, 8 Al at 2.70 to 3.25 Å and 3 Mg (2 at 3.13 and 1 at 3.18 Å)", "Al2": "6 Al at 2.65 to 3.02 Å, 2 Ag at 2.67 and 2.69 Å and 3 Mg (1 at 3.03, 1 at 3.13 and 1 at 3.48 Å)"}, "shortest_distances_of_other_pairs_Å": {"Mg–Mg": 3.65}, "lowest_mixture_of_other_formulas": [{"formula": "MgAgAl", "space_group": "Cmcm", "share_of_atoms": 0.6, "formation_energy_eV_per_atom": -0.153, "structure_is_from": "our own calculations"}, {"formula": "Al", "share_of_atoms": 0.4}], "energy_above_that_mixture_meV_per_atom": 78}, "notes_on_the_results": {"notes": ["Another structure of this formula, one built by analogy with a form of SrAgAl₃, in space group I4mm, lies 7 meV per atom above the crystal.", "No moments survive from a start with parallel spins."]}, "run_times": {"relaxation_and_ground_state": ["The learned potential PET-MAD, first guess at the structure, which DFT may not use (10 atoms): 12 s on 4 vCPUs (AMD EPYC).", "r²SCAN single point, 2 runs (10 atoms): 8 s (200 k-points, light settings) and 16 s (60 k-points, spin-polarised) on 4 vCPUs (AMD EPYC).", "r²SCAN single point, 2 runs (10 atoms): 8 s (490 k-points) and 9 s (200 k-points, spin-polarised, light settings) on 16 vCPUs (AMD EPYC).", "r²SCAN relaxation, 2 runs (10 atoms): 11 s (216 k-points, 6 steps) and 20 s (490 k-points, 7 steps) on 16 vCPUs (AMD EPYC).", "r²SCAN single point with band energies (10 atoms, 252 k-points, bands at 348 k-points): 10 s on 16 vCPUs (AMD EPYC).", "Together these used 18 vCPU-minutes."]}}